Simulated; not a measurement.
{"formula": "Co3Ni2Ir6", "space_group": "P-1", "property": "plasma frequency and Fermi velocity", "method": {"name": "r²SCAN", "program": "The DFT code and BoltzTraP2 26.3.1", "known_error": "In our tests on 28 metals, its plasma frequencies missed the measured ones by 13% in the median and were mostly too high, most of all in the magnets Fe and FeSn, at 1.7 and 2.6 times the measured."}, "notes": ["The sums over the Fermi surface are at 300 K, without spin–orbit coupling. The plasma frequency is Drude's, unscreened. All electrons are taken to have one mean free path λ, which isn't calculated. Correlations that make electrons heavier are left out.", "These are the figures of the magnetic order that is given, and can change much with that order.", "The remaining notes are on the crystal's structure and ground state.", "r²SCAN puts the magnetic metals Cr, Fe and Co too low in energy beside many of their compounds, so one that has been made can seem unstable, most of all where that element is among its competing phases.", "r²SCAN can give a metal moments that are too large, or that the real one lacks, and can choose the wrong order."], "caution": "Some of these results are doubtful; see the notes after them.", "structure": {"cell": {"a": 4.547, "b": 5.88, "c": 5.915, "alpha": 107.7, "beta": 105.07, "gamma": 97.92}, "sites": [["Co", "1a", 0, 0, 0], ["Co", "2i", 0.3618, 0.2621, 0.453], ["Ni", "2i", 0.4557, 0.0876, 0.818], ["Ir", "2i", 0.0942, 0.8226, 0.3643], ["Ir", "2i", 0.1864, 0.6433, 0.7286], ["Ir", "2i", 0.2769, 0.4528, 0.0923]], "relaxed_in": "r²SCAN", "starting_structure": "a calculated one from the Alexandria database"}, "values": {"plasma_frequency_eV": 2.61, "rms_fermi_velocity_1e5_m_per_s": 1.94, "resistivity_times_mean_free_path_1e-16_ohm_m2": 15.7, "lowest_plasma_frequency_eV": 2.37, "highest_plasma_frequency_eV": 2.8, "resistivity_times_mean_free_path_along_best_axis_1e-16_ohm_m2": 14.0, "resistivity_times_mean_free_path_along_worst_axis_1e-16_ohm_m2": 18.5}, "ground_state": {"method": "r²SCAN", "program": "dft", "energy_above_hull_meV_per_atom": 50, "magnetic_order": "antiferromagnetic"}, "notes_on_the_results": {"notes": ["The plasma frequency is 2.80 eV at 9° from a, 2.63 at 17° from c and 2.37 at 16° from the normal to the ac plane, with a root mean square of 2.61. On their own k-mesh, these sums have 0.89 states per eV and atom at the Fermi level.", "The resistivity times λ is 14.0 × 10⁻¹⁶ Ω m² at 3° from a, 15.1 at 20° from c and 18.5 at 9° from the normal to the ac plane, with a harmonic mean of 15.7.", "These figures aren't quite converged: between the two densest k-meshes that were used, the lowest, the middle and the highest plasma frequency differ by 0.07, 0.09 and 0.12 eV, and their root mean square by 4%.", "A check of the slopes at some points suggests that the interpolation makes the plasma frequency about 4% too low."]}, "run_times": {"this_property": ["r²SCAN single point with band energies, 58 runs (22 atoms, 384 k-points, spin-polarised): from 2.6 min (bands at 142 k-points) to 7.7 min (bands at 246 k-points) on 16 vCPUs (Intel Xeon), summing to 4.0 h.", "BoltzTraP2, band interpolation and Boltzmann transport, 4 runs (22 atoms): from 7 s (28 bands, 142 irreducible k-points) to 56 s (30 bands, 2,902 irreducible k-points) on 4 vCPUs (AMD EPYC), summing to 83 s.", "BoltzTraP2, band interpolation and Boltzmann transport (22 atoms, 30 bands, 8,530 irreducible k-points): 3.0 min on 32 vCPUs (AMD EPYC).", "Together these used 66 vCPU-hours."]}}